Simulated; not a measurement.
{"formula": "Ca4NiO6", "space_group": "R-3c", "property": "Seebeck coefficient against doping and temperature", "of": {"carriers": "electrons"}, "method": {"name": "Boltzmann equation at a constant relaxation time, on r²SCAN+U's bands with spin–orbit coupling", "program": "The DFT code and BoltzTraP2 26.3.1", "known_error": "In our only tests with gaps over 1 eV in r²SCAN, on three oxides and TiCoSb, whose gaps reach 2.2 eV, it fell short of all 14 measured coefficients, typically by a third."}, "notes": ["BoltzTraP2 interpolated the bands from 87 k-points that symmetry leaves distinct, and misses further points near the edges by about 3 meV.", "Each mass is that of one parabolic band with as many electrons and the same conductivity or Seebeck coefficient.", "The values without an axis are for grains of all orientations side by side.", "While one sign of carrier conducts, the coefficient depends on how the relaxation time changes with energy, and not on its length. The second set of values has scattering in proportion to the density of states, which in doped crystals missed measurements by more, nearly always falling short, and sometimes had the wrong sign.", "Doping only moves the Fermi level in the static crystal's bands, which is crude at 10²¹ per cm³. Phonon drag and polarons are left out, and whether the crystal can be so doped or so heated isn't calculated.", "The remaining notes are on the crystal's structure and ground state.", "In a compound of low-spin Fe, Co or Ni without moments, the gap in r²SCAN+U can be too wide as well as too narrow."], "caution": "Some of these results are doubtful; see the notes after them.", "structure": {"cell": {"a": 9.094, "c": 11.077}, "sites": [["Ca", "6a", 0, 0, 0.25], ["Ca", "18e", 0.3715, 0, 0.25], ["Ni", "6b", 0, 0, 0], ["O", "36f", 0.0297, 0.1847, 0.4005]], "relaxed_in": "r²SCAN+U (U = 2.4 eV on Ni)", "starting_structure": "a guess, made by putting other elements into another crystal's structure, and relaxing or resizing it with learned potentials"}, "values": {"net_doping_per_cm3": [1e+18, 1e+19, 1e+20, 1e+21], "seebeck_coefficient_microvolt_per_K": {"300 K": [-702, -504, -309, -136], "600 K": [-793, -595, -398, -206], "900 K": [-833, -634, -436, -240]}, "seebeck_coefficient_with_scattering_by_density_of_states_microvolt_per_K": {"300 K": [-626, -428, -236, -72], "600 K": [-731, -533, -336, -152], "900 K": [-787, -589, -391, -200]}, "seebeck_coefficient_by_axis_microvolt_per_K": {"a": {"300 K": [-697, -499, -303, -129], "600 K": [-787, -588, -391, -200], "900 K": [-828, -629, -431, -235]}, "c": {"300 K": [-719, -521, -326, -152], "600 K": [-809, -610, -413, -220], "900 K": [-843, -645, -447, -249]}}, "conductivity_over_relaxation_time_1e18_per_ohm_m_s": {"300 K": [0.01, 0.1, 1.0, 8.7], "600 K": [0.0074, 0.074, 0.73, 6.7], "900 K": [0.0058, 0.058, 0.57, 5.4]}, "conductivity_over_relaxation_time_by_axis_1e18_per_ohm_m_s": {"a": {"300 K": [0.011, 0.11, 1.1, 9.2], "600 K": [0.0077, 0.077, 0.76, 6.9], "900 K": [0.0058, 0.058, 0.58, 5.4]}, "c": {"300 K": [0.0081, 0.081, 0.81, 7.6], "600 K": [0.0067, 0.067, 0.67, 6.4], "900 K": [0.0056, 0.056, 0.56, 5.4]}}, "undoped_seebeck_coefficient_microvolt_per_K": {"900 K": -642}, "undoped_seebeck_coefficient_with_scattering_by_density_of_states_microvolt_per_K": {"900 K": -862}, "undoped_seebeck_coefficient_by_axis_microvolt_per_K": {"a": {"900 K": -735}, "c": {"900 K": -477}}, "undoped_conductivity_over_relaxation_time_1e18_per_ohm_m_s": {"900 K": 0.00014}, "undoped_conductivity_over_relaxation_time_by_axis_1e18_per_ohm_m_s": {"a": {"900 K": 0.00014}, "c": {"900 K": 0.00015}}, "undoped_carriers_of_each_sign_per_cm3": {"900 K": 1.9e+16}, "fermi_level_above_the_conduction_band_bottom_eV": {"300 K": [-0.14, -0.08, -0.02, 0.06], "600 K": [-0.36, -0.24, -0.12, 0.01], "900 K": [-0.59, -0.41, -0.23, -0.04]}, "conductivity_mass_in_electron_masses": {"300 K": [2.8, 2.8, 2.8, 3.3], "600 K": [3.8, 3.8, 3.9, 4.2], "900 K": [4.9, 4.9, 4.9, 5.2]}, "seebeck_mass_in_electron_masses": {"300 K": [5.1, 5.1, 5.1, 5.3], "600 K": [5.1, 5.1, 5.1, 5.1], "900 K": [4.6, 4.6, 4.6, 4.5]}, "highest_power_factor_over_relaxation_time_1e10_W_per_m_K2_s": {"300 K": 16, "600 K": 28, "900 K": 31}, "doping_at_that_power_factor_per_cm3": {"300 K": 8e+20, "600 K": 1e+21, "900 K": 1e+21}, "seebeck_coefficient_at_that_power_factor_microvolt_per_K": {"300 K": -153, "600 K": -206, "900 K": -240}, "gap_of_these_bands_eV": 1.87}, "ground_state": {"method": "r²SCAN+U", "program": "dft", "energy_above_hull_meV_per_atom": 4, "magnetic_order": "none"}, "notes_on_the_results": {"notes": ["The bands have a gap of 1.87 eV, against a gap of 1.87 eV without spin–orbit coupling.", "Within 0.3 eV of their bottom, the conduction bands have minima at Γ (one valley, shared by 2 bands) and at Γ (one valley, shared by 2 bands, 0.19 eV higher).", "The undoped values hang on the gap, and the coefficient above all on the assumption that electrons and holes have the same relaxation time. At 900 K they hold only for a perfect crystal, since a real one's defects can outnumber so few carriers. At 900 K the coefficient can be tens of μV/K off, since the sums count no state over 18 kT from the Fermi level. At 300 and 600 K the gap is too wide for the sums to give them.", "The highest power factor is sought among the dopings of 10¹⁷ to 10²¹ per cm³ that give the coefficient the carriers' own sign, and leave the Fermi level within 0.5 eV of the gap. At 600 and 900 K it is still rising at one of those limits."]}, "run_times": {"this_property": ["r²SCAN+U+SOC single point with band energies, 2 runs (22 atoms, 32 k-points): 23 s (bands at 23 k-points) and 59 s (bands at 104 k-points) on 16 vCPUs (AMD EPYC).", "BoltzTraP2, band interpolation and Boltzmann transport (22 atoms, 22 bands, 87 irreducible k-points): 5 s on 4 vCPUs (AMD EPYC).", "BoltzTraP2, band interpolation and search for valleys (22 atoms, 22 bands, 87 irreducible k-points): 2 s on 4 vCPUs (AMD EPYC).", "Together these used 22 vCPU-minutes."]}}